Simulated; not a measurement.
{"formula": "KLi2AcBi2", "space_group": "P-3m1", "property": "effective masses", "method": {"name": "r²SCAN+rVV10 without spin–orbit coupling or phonons, as the bare bands' conductivity masses, averaged over each edge's carriers at 300 K", "program": "The DFT code and BoltzTraP2 26.3.1", "known_error": "In our tests on two lead chalcogenides, of whose gaps spin–orbit coupling takes much, masses without it were about four times the measured ones or more."}, "notes": ["A carrier's mass is the harmonic mean over directions.", "The distance to the next band is the least at one k-point, among the states within 0.1 eV of the edge.", "Spin–orbit coupling splits a degenerate valence top, and can make the holes' density-of-states mass lighter.", "The remaining notes are on the crystal's structure and ground state.", "Without spin–orbit coupling, the gap in r²SCAN+rVV10 of a compound of Pb, Bi or Po can be far wider than the real one, as it is in PbTe and Bi₂Te₃.", "With spin–orbit coupling a gap in r²SCAN+rVV10 is usually too narrow, so it needn't be nearer the real one than the gap without."], "caution": "Some of these results are doubtful; see the notes after them.", "values": {"electron_mass_mₑ": 0.64, "electron_masses_by_direction_mₑ": {"in the ab plane": 0.49, "along c": 1.7}, "electron_density_of_states_mass_mₑ": 2.0, "effective_density_of_conduction_states_at_300_K_per_cm3": 6.8e+19, "conduction_bottom_at": "L", "distance_to_the_next_conduction_band_eV": 1.29, "hole_mass_mₑ": 0.43, "hole_masses_by_direction_mₑ": {"in the ab plane": 0.36, "along c": 0.68}, "hole_density_of_states_mass_mₑ": 0.88, "effective_density_of_valence_states_at_300_K_per_cm3": 2.1e+19, "valence_top_at": "Γ", "distance_to_the_next_valence_band_eV": 0.0}, "structure": {"cell": {"a": 4.893, "c": 9.051}, "sites": [["K", "1a", 0, 0, 0], ["Li", "2d", "1/3", "2/3", 0.237], ["Ac", "1b", 0, 0, 0.5], ["Bi", "2d", "1/3", "2/3", 0.7263]], "relaxed_in": "r²SCAN+rVV10", "starting_structure": "a calculated one from the Alexandria database"}, "ground_state": {"method": "r²SCAN+rVV10", "program": "dft", "energy_above_hull_meV_per_atom": 0, "magnetic_order": "none"}, "notes_on_the_results": {"notes": ["Spin–orbit coupling, which is left out, takes much of HSE06's gap, so the real masses may be far from these, and even several times lighter.", "Two bands meet at the valence top, to within 5 meV."]}, "run_times": {"this_property": ["r²SCAN+rVV10 single point with band energies (6 atoms, 196 k-points, bands at 44 k-points): 22 s on 4 vCPUs (Intel Xeon).", "r²SCAN+rVV10 single point with band energies, 5 runs (6 atoms, 196 k-points): from 13 s (bands at 211 k-points) to 18 s (bands at 320 k-points) on 16 vCPUs (Intel Xeon), summing to 81 s.", "BoltzTraP2, band interpolation and Boltzmann transport (6 atoms, 4 bands, 578 irreducible k-points): 38 s on 4 vCPUs (AMD EPYC).", "Together these used 26 vCPU-minutes."]}}